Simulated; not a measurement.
{"formula": "V5CoRu6", "space_group": "Cmmm", "property": "magnetic ground state among collinear orders", "method": {"name": "r²SCAN", "program": "dft", "known_error": "On metals of V to Ni other than oxides and halides in our tests, it told rightly whether a magnet has a net moment or is an antiferromagnet in 82 of 96, made strong magnets' net moments 14% too large on average, and gave moments to 13 of 22 that have no magnetic order. Its competing phases and elements may have used any of our builds. Put on one zero, their energies agreed within 0.13 meV per atom in nine of ten, but about one magnetic run in fifty ended in another state."}, "notes": ["The moments are spins alone, and a site's is that within a sphere whose radius is about 0.4 of its atom's shortest bond.", "A label such as V1 counts that element's sites, in the structure's order.", "Moments that are too large can reverse the polarisation's sign, as they do in iron.", "r²SCAN puts the magnetic metals Cr, Fe and Co too low in energy beside many of their compounds, so one that has been made can seem unstable, most of all where that element is among its competing phases.", "In our tests r²SCAN made most magnetic metals' net moments too large, a few by over half. A weak moment can be several times too large, and even a large one may not be real."], "caution": "Some of these results are doubtful; see the notes after them.", "structure": {"cell": {"a": 4.227, "b": 12.644, "c": 5.96}, "sites": [["V", "2a", 0, 0, 0], ["V", "4i", 0, 0.3332, 0], ["V", "4j", 0, 0.3402, 0.5], ["Co", "2d", 0, 0, 0.5], ["Ru", "4l", 0, 0.5, 0.2469], ["Ru", "8n", 0, 0.1702, 0.2515]], "relaxed_in": "r²SCAN", "starting_structure": "a calculated one from the Alexandria database"}, "values": {"magnetic_order": "ferrimagnetic", "kind_of_order_is_decided_in_this_method": true, "net_moment_μB_per_formula_unit": 0.31, "magnetisation_T": 0.023, "site_moments_μB": {"V1": -0.68, "V2": -0.71, "V3": -0.56, "Co": 2.12, "Ru1": 0.41, "Ru2": 0.25}, "spin_polarisation_at_fermi_level_percent": -63, "list_of_orders": [{"order": "the ground state's order (spins opposed in none of the V2–V2 pairs at 2.93 Å, none of the Co–Co pairs at 4.17 Å, all of the Co–V2 pairs at 4.24 Å and none of the V2–V2 pairs at 4.27 Å)", "energy_meV_per_magnetic_atom": -2.6}, {"order": "parallel spins", "energy_meV_per_magnetic_atom": 0}, {"order": "spins opposed in none of the V2–V2 pairs at 2.93 Å, none of the Co–Co pairs at 4.17 Å, half of the Co–V2 pairs at 4.24 Å and none of the V2–V2 pairs at 4.27 Å", "energy_meV_per_magnetic_atom": 10.0}, {"order": "spins opposed in all of the V2–V2 pairs at 2.93 Å, none of the Co–Co pairs at 4.17 Å, all of the Co–V2 pairs at 4.24 Å and none of the V2–V2 pairs at 4.27 Å (0.3 μB on V)", "energy_meV_per_magnetic_atom": 12.4}]}, "ground_state": {"method": "r²SCAN", "program": "dft", "energy_above_hull_meV_per_atom": 29}, "notes_on_the_results": {"notes": ["By their coarse meshes of k-points, the list's energies can be several meV off.", "The polarisation is averaged over about 0.1 eV, and is negative since it favours the minority spin.", "Spins are opposed in all of the Co–V3 pairs at 2.92 Å and in all of the Co–V1 pairs at 2.98 Å.", "This is the lowest state found from 16 collinear starts. The list's distances and energies, per V or Co atom, are from rougher runs with fewer k-points, on the structure relaxed from parallel spins. With the two compared states relaxed and with the full k-points, none of them lies lower. The list leaves out further states, from +12.1 up."]}}